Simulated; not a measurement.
{"step": "CH* → C* + H*", "face": "Al₃Ti(110)", "about": "Part of a network of reactions for the thermal atomic layer deposition of Al3Ti on itself. The slab was cut from the crystal at rev-vdW-DF2's lattice (a = 3.833, c = 8.610 Å), and is 8.1 Å thick, with its lowest 57% of atoms held and Al outermost. In rev-vdW-DF2 it had the lowest surface energy of 23 endings of 9 low-index faces that aren't polar, each in its smallest cell, at chemical potentials midway between those of the film's equilibria with its two neighbouring solids. In rev-vdW-DF2's tests of this slab with Cl, CO and an adatom, a finer k-mesh than the energies' moved an energy of adsorption by up to 0.03 eV (1.9%), a wider cell (where the site was the same) by 0.007 eV (0.5%), and more held layers by 0.07 eV (4.5%), where the percentages are of those energies' mean size.", "method": "Plane-wave PAW DFT in our DFT code. rev-vdW-DF2 made the structures and vibrations, from starts that learned potentials proposed, and r²SCAN+rVV10, optB88-vdW and RPBE are single points on those structures. optB88-vdW is close kin to rev-vdW-DF2, so their agreement shows little, and RPBE has no dispersion, so it binds large fragments too weakly. A star marks what is adsorbed. Each fragment is alone in its cell on a clean face, where a film that grows is crowded and rough. Energies are electronic, with no zero-point energy unless they say so. The slab is Al66Ti18, with its lowest 48 atoms held, in a cell of 1.40 nm² by 22.5 Å, with a dipole correction. Its k-mesh is 2×2 shifted for structures and 3×3 shifted for energies, which are extrapolated from a Gaussian smearing of 0.2 eV. Each energy had a search for lower electronic states. rev-vdW-DF2's also tested for a magnet, and the other methods have spin only where it found one. Wavenumbers are with the slab held still, so by the reduced mass the stretch of a bond to one of its atoms is too low, by up to about half where that atom is much the lighter. Reactants and products are each at their lowest found, and apart, from runs that aren't among those timed here. Atoms count as bonded within 1.22 times the sum of their covalent radii plus 0.1 Å, and hollows of different stacking aren't told apart.", "search": "The learned potential PET-MAD began 18 scans and 40 guesses with the bonds half made, and refined the lowest, which it also tried at 24 other places. Another learned potential climbed from 32 copies of the lowest tops. DFT tried 2 of the lowest paths, and a lower one may exist. Moves between sites and conformers are taken to be faster than the step. One calculator jumped between all these structures, which is the likely cause of any warning on its trajectory's energy.", "known_errors": ["Against 15 barriers of small molecules on Ru, Rh, Ir and NiAl, derived from measurements (three are those of functionals that match molecular beams, one of them RPBE), the mean absolute error was 0.41 eV (46% of the mean size) in rev-vdW-DF2, 0.50 (55%) in r²SCAN+rVV10, 0.35 (39%) in optB88-vdW and 0.16 (18%) in RPBE. On average rev-vdW-DF2 put the 7 from the gas 0.56 eV (77%) too low, the 5 splittings on the surface 0.29 eV (31%) too low and the 3 recombinations 0.28 eV (22%) too high. In rev-vdW-DF2, 29 differences between them of over 0.2 eV (0.87 on average) were 58% off, and 86% had the right sign. So rev-vdW-DF2 missed our pass mark (0.2 eV and 25%, with differences under 50% off and 85% right in sign). RPBE met it. Trends between faces are barely tested. No measured case had a halogen, a precursor or a large ligand, or was on Mo or a silicide.", "A random 162 steps were searched again on PET-MAD alone, about three times as hard and from another seed. In rev-vdW-DF2 its top was over 0.1 eV lower (about 14% of a typical barrier) in 24, and that much higher in 11. Only 10 of the lower ones were converged saddles that lead to the products, and those were at most 0.5 eV lower.", "As a test of the program alone, VASP made r²SCAN+rVV10 single points on the same structures for 1099 steps of smaller fragments without spin. Its barriers differed from our DFT code's by a mean 0.004 eV (0.6% of their mean size), and by at most 0.03."], "outcome": "The top is a saddle that was converged on DFT's forces, with a negative curvature along its mode. DFT relaxations from its two sides gave the structures before and after it. Those could stop at 0.05 eV/Å, so either may be a shelf and no true minimum.", "top_above_the_reactants_eV": {"rev-vdW-DF2": 1.22, "r²SCAN+rVV10": 1.34, "optB88-vdW": 1.19, "RPBE": 1.3, "range": "0.15 eV, 12% of their mean size (0.15 eV without RPBE)"}, "reaction_energy_eV": {"rev-vdW-DF2": 0.78, "r²SCAN+rVV10": 0.83, "optB88-vdW": 0.74, "RPBE": 0.88, "range": "0.14 eV, 17% of their mean size (0.09 eV without RPBE)", "signs": "agree"}, "rates": {"about": "By transition-state theory, at kT/h over the highest in free energy of the top and the two sides, with no tunnelling, diffusion or count of equivalent paths. Where two fragments meet, a constant is per site, and is to be multiplied by both coverages. The adsorbate's atoms vibrate harmonically on a rigid slab, with imaginary modes and those under 50 cm⁻¹ raised to that, which understates the entropy of what is loosely bound.", "°C": [200, 300, 400], "forward": {"rev-vdW-DF2_zero_point_change_to_the_top_eV": -0.15, "rev-vdW-DF2_prefactor_over_the_top_at_300_°C_per_s": "1.0e+13", "log10_rate_constant_per_s": {"rev-vdW-DF2": [1.5, 3.6, 5.0], "r²SCAN+rVV10": [0.3, 2.6, 4.2], "optB88-vdW": [1.9, 3.9, 5.3], "RPBE": [0.7, 2.9, 4.4], "range": [1.6, 1.3, 1.1], "range_without_RPBE": [1.6, 1.3, 1.1]}}, "backward": {"rev-vdW-DF2_zero_point_change_to_the_top_eV": -0.06, "rev-vdW-DF2_prefactor_over_the_top_at_300_°C_per_s": "1.4e+13", "log10_rate_constant_per_s": {"rev-vdW-DF2": [8.9, 9.7, 10.3], "r²SCAN+rVV10": [8.3, 9.2, 9.9], "optB88-vdW": [8.9, 9.7, 10.3], "RPBE": [9.2, 9.9, 10.4], "range": [0.9, 0.7, 0.5], "range_without_RPBE": [0.6, 0.5, 0.4]}}}, "in_rev-vdW-DF2": {"apart": {"CH*": "C to 3 Al and 1 Ti", "C*": "C to 3 Al and 1 Ti", "H*": "H to 2 Al and 1 Ti"}, "along_the_path": {"before": {"eV_against_the_top_on_the_structures_mesh": -1.22, "parting_C1–H2_Å": 1.1, "bonded": "C to 2 Al and 1 Ti"}, "top": {"eV_against_the_top_on_the_structures_mesh": 0.0, "parting_C1–H2_Å": 1.82, "bonded": "C to 2 Al and 1 Ti; H to 1 Al and 1 Ti"}, "after": {"eV_against_the_top_on_the_structures_mesh": -0.2, "parting_C1–H2_Å": 2.54, "bonded": "C to 2 Al and 1 Ti; H to 2 Al and 1 Ti"}}, "at_the_top": {"bonds_to_the_slab_Å": {"C1–Al(s)": [1.92, 1.93], "C1–Ti(s)": [1.93], "H2–Ti(s)": [1.85], "H2–Al(s)": [1.94]}, "bader_charge_e": -2.51, "bader_charges_e": {"C1": -2.0, "H2": -0.5}, "work_function_eV": {"clean": 4.3, "with_it": 4.25}, "d_band_centre_of_the_bonded_atoms_when_clean_eV": 1.23, "largest_move_of_a_slab_atom_Å": 0.33, "wavenumbers_cm-1": "729i 314 456 572 615 1319", "structure_Å": "C1 0.00 0.00 0.42; H2 0.38 1.78 0.59; Ti(s) -0.04 1.18 -1.11; Al(s) -1.53 -1.14 0.13; Al(s) 1.47 -1.20 0.15; Al(s) 1.32 3.36 0.00"}}, "run_times": ["a search for a fragment's poses with the learned potential PET-MAD (86 atoms): 122 s on 16 vCPUs (Intel Xeon).", "a search for a step's saddles with the learned potential PET-MAD (86 atoms): 369 s on 16 vCPUs (AMD EPYC).", "rev-vdW-DF2 search for a saddle and its ends in our DFT code, with the learned potential PET-MAD choosing the steps (86 atoms): 1,313 s on 16 vCPUs (Intel Xeon).", "rev-vdW-DF2 relaxation of a slab in our DFT code (84 atoms): 22 s on 16 vCPUs (AMD EPYC).", "rev-vdW-DF2 single point on a slab in our DFT code, with a search for lower electronic states, 3 runs (84 to 86 atoms): 23 to 285 s each on 16 vCPUs (AMD EPYC).", "r²SCAN+rVV10 single point on a slab in our DFT code, with a search for lower electronic states, 2 runs (84 to 86 atoms): 110 to 144 s each on 16 vCPUs (AMD EPYC, Intel Xeon).", "optB88-vdW single point on a slab in our DFT code, with a search for lower electronic states, 2 runs (84 to 86 atoms): 21 to 43 s each on 16 vCPUs (AMD EPYC).", "RPBE single point on a slab in our DFT code, with a search for lower electronic states, 2 runs (84 to 86 atoms): 31 to 80 s each on 16 vCPUs (AMD EPYC, Intel Xeon).", "searches for saddles and their ends with a learned potential, and not DFT (86 atoms): 14 s on one shared H100.", "rev-vdW-DF2 force constants of an adsorbate by finite differences in our DFT code (86 atoms): 343 s on 16 vCPUs (Intel Xeon)."]}